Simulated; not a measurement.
{"formula": "C12H13BrO2", "space_group": "C2", "property": "band gap", "method": {"name": "HSE06, without phonons or spin–orbit coupling, but for the values that name the coupling", "program": "dft", "known_error": "In our tests on crystals of molecules or rare-gas atoms, HSE06's gap was 2 to 4.6 eV narrower than our G₀W₀'s and 3.8 narrower than one measured band gap, though 0.3 above one edge of absorption."}, "notes": ["Coordinates of k are in the reciprocal axes of the conventional cell."], "structure": {"cell": {"a": 18.043, "b": 5.302, "c": 11.349, "beta": 102.22}, "sites": [["C", "4c", 0.0342, 0, 0.31], ["C", "4c", 0.0456, 0.8088, 0.2153], ["C", "4c", 0.0772, 0.94, 0.4374], ["C", "4c", 0.0999, 0.476, 0.0272], ["C", "4c", 0.1039, 0.4017, 0.9115], ["C", "4c", 0.1291, 0.7838, 0.2015], ["C", "4c", 0.134, 0.6992, 0.0767], ["C", "4c", 0.1427, 0.553, 0.845], ["C", "4c", 0.162, 0.9124, 0.4515], ["C", "4c", 0.1712, 0.6016, 0.2958], ["C", "4c", 0.1721, 0.8468, 0.0073], ["C", "4c", 0.1767, 0.7767, 0.8907], ["H", "4c", 0.0264, 0.0135, 0.6908], ["H", "4c", 0.0114, 0.8636, 0.1274], ["H", "4c", 0.024, 0.6241, 0.2352], ["H", "4c", 0.0521, 0.1862, 0.2844], ["H", "4c", 0.0555, 0.7667, 0.4703], ["H", "4c", 0.0675, 0.091, 0.4981], ["H", "4c", 0.0702, 0.3566, 0.0797], ["H", "4c", 0.0782, 0.2271, 0.8741], ["H", "4c", 0.156, 0.9695, 0.2178], ["H", "4c", 0.1868, 0.0596, 0.4047], ["H", "4c", 0.1904, 0.9145, 0.5461], ["H", "4c", 0.1989, 1.0207, 0.0443], ["H", "4c", 0.2077, 0.8909, 0.8382], ["O", "4c", 0.1825, 0.6657, 0.4119], ["O", "4c", 0.193, 0.3951, 0.2714], ["Br", "4c", 0.1507, 0.4467, 0.6877]], "relaxed_in": "r²SCAN+rVV10", "starting_structure": "a measured one from the Crystallography Open Database"}, "values": {"band_gap_eV": 5.05, "gap_type": "indirect, but nearly direct", "valence_top_at": "zone-boundary point k = (0, 0, 0.5)", "conduction_bottom_at": "Γ", "least_direct_gap_eV": 5.07, "least_direct_gap_at": "zone-boundary point k = (0, 0, 0.5)", "band_gap_with_spin_orbit_eV": 5.05}, "ground_state": {"method": "r²SCAN+rVV10", "program": "dft", "energy_above_hull_meV_per_atom": 172, "band_gap_eV": 4.25, "magnetic_order": "none"}, "notes_on_the_results": {"notes": ["At their nearest, the two edges' k-points lie 0.28 Å⁻¹ apart.", "Spin–orbit coupling doesn't change the gap in r²SCAN on this structure, and so is taken not to change HSE06's.", "The remaining notes are on the crystal's structure and ground state.", "Its volume ends 7% smaller than in the measured structure from which it began. The calculation leaves out thermal and zero-point expansion."]}, "run_times": {"this_property": ["HSE06 single point with band energies (56 atoms, 12 k-points, bands at 6 k-points): 49 s on 16 vCPUs (AMD EPYC).", "r²SCAN single point, 2 runs (56 atoms): 10 s (25 k-points) and 26 s (80 k-points) on 16 vCPUs (AMD EPYC).", "r²SCAN single point with band energies, 2 runs (56 atoms, 25 k-points): 19 s (bands at 36 k-points) and 31 s (bands at 63 k-points) on 16 vCPUs (AMD EPYC).", "r²SCAN+SOC single point with band energies (56 atoms, 25 k-points, with a search for the band edges over many further k-points): 1.7 min on 16 vCPUs (AMD EPYC).", "Together these used 63 vCPU-minutes.", "Of these, the runs added for a study of the band edges with spin–orbit coupling (methods run: r²SCAN, r²SCAN+SOC) used 50 vCPU-minutes.", "A calculation may also rest on runs that weren't added for it."]}}